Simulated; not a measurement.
{"formula": "Mg3Pd2Au2", "space_group": "C2/m", "property": "optical response and colour of a metal", "method": {"name": "r²SCAN", "program": "dft", "known_error": "In our tests on 21 metals, its reflectance near 633 nm missed the measured one by 4 percentage points in the median, but by 19 to 28 in copper, TiN and AuAl₂, and in an earlier test by 38 in VN."}, "notes": ["The spectrum is that of independent particles, without local fields or spin–orbit coupling. The free electrons' damping isn't calculated, but taken as 0.1 eV. The transitions between bands are smeared by 0.1 eV, and their lifetimes, which would smooth peaks and dips, are left out.", "A reflectance is a flat surface's at normal incidence, and the colour is that of its mirror reflection in daylight. They and ε are means over polarisations. The film is free-standing and has that mean ε, and the sunlight is AM1.5G. The sphere is far smaller than the wavelength, and a value for a range is a mean over photon energy.", "r²SCAN puts the filled d bands of Au too high, so any transitions from them begin too low, in a true metal by some tenths of an eV.", "The lowest plasmon is taken as the first energy at which ε₁ rises through zero with an ε₂ under 2, or under 5 if that zero is sharp."], "values": {"unscreened_plasma_energy_of_free_electrons_eV": 6.68, "least_unscreened_plasma_energy_over_polarisations_eV": 6.59, "polarisation_of_plasmon_and_onset": "none, as they are those of the mean ε", "lowest_plasmon_eV": null, "interband_onset_eV": null, "reflectance_percent": {"450 nm": 54, "550 nm": 61, "633 nm": 71, "650 nm": 72}, "permittivity_at_633_nm": {"ε1": -11, "ε2": 10}, "interband_ε2": {"0.5 eV": 55, "0.75 eV": 41, "1 eV": 39, "1.25 eV": 19, "1.5 eV": 13, "2 eV": 9.4, "3 eV": 8.8, "5 eV": 4.5}, "plasmonic_quality_−ε1/ε2_at_633_nm": 1.1, "colour_CIELAB": {"L*": 83, "a*": 4, "b*": 8, "C*": 9}, "sunlight_absorbed_by_an_opaque_piece_percent": 27, "daylight_through_a_10_nm_film_percent": 38, "width_of_hyperbolic_range_eV": 0.0, "absorption_of_a_small_sphere_in_water_um2_per_um3": {"400 to 700 nm": 24, "700 to 1350 nm": 3.3}, "mean_interband_ε2_from_800_to_2500_nm": 32}, "structure": {"cell": {"a": 8.644, "b": 4.133, "c": 6.635, "beta": 102.33}, "sites": [["Mg", "2a", 0, 0, 0], ["Mg", "4i", 0.4141, 0, 0.2951], ["Pd", "4i", 0.1343, 0, 0.416], ["Au", "4i", 0.2927, 0, 0.8541]], "relaxed_in": "r²SCAN", "starting_structure": "a calculated one from the Alexandria database"}, "ground_state": {"method": "r²SCAN", "program": "dft", "energy_above_hull_meV_per_atom": 64, "magnetic_order": "none"}, "notes_on_the_results": {"notes": ["The free electrons' plasma energy is 6.68 eV (6.8 at 6° from c, 6.7 along b and 6.6 nearly perpendicular to the bc plane). The mean ε₁ first rises through zero at 8.19 eV, but with an ε₂ of 2.2 that is too damped to count as a plasmon. With such a loss a zero counts only if its width is under a fifth of its energy, and this one's width is 8.15 eV. The mean ε has no plasmon up to 24 eV.", "The mean ε₂ of the transitions between bands is already over 1 at 0.3 eV, the lowest energy that is looked at, so no onset is given.", "At 633 nm, depending on the polarisation, the reflectance runs from 68 to 74%, a contrast of 6 points.", "The absorption of a small sphere of it in water has no strong, clear peak between 0.5 and 5 eV, but rises to 94 μm² per μm³ by 5 eV. The sphere's plasmon needs ε₁ near −3.5 and a small ε₂."]}, "run_times": {"this_property": ["r²SCAN single point with independent-particle optics (7 atoms, 576 k-points, 100 bands, k·p interpolation between the k-points): 83 s on 4 vCPUs (AMD EPYC)."]}}